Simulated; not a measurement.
{"formula": "MgPtTeO6", "space_group": "P-31c", "property": "electronic permittivity and Born charges", "method": {"name": "HSE06 perturbation theory, with the ions held, on the structure from r²SCAN", "program": "dft", "known_error": "In our tests of HSE06 on 19 crystals without moments, the electronic permittivity was typically 2% from the measured one, and at worst 35% too low."}, "notes": ["The indices and the reflectance, at normal incidence, hold well below the gap and above the vibrations, and the polarisability is by Clausius and Mossotti's relation. A single permittivity is a mean over directions, and the single index and the reflectance follow from the mean electronic permittivity. The principal indices are listed lowest first, and the birefringence is their spread.", "Tensors have x along a and y in the plane of a and b, and a Born tensor is that of the atom at its site's listed position, with a row for each direction of the field.", "The structure's stability wasn't tested in HSE06.", "The values leave out spin–orbit coupling.", "The remaining notes are on the crystal's structure and ground state.", "In our tests on compounds of Rh, Ir, Pd, Pt or Au with oxygen or a halogen, the gap in r²SCAN was typically 30 to 50% narrower than HSE06's, which may itself be too wide."], "structure": {"cell": {"a": 5.127, "c": 8.96}, "sites": [["Mg", "2b", 0, 0, 0], ["Pt", "2c", "1/3", "2/3", 0.25], ["Te", "2d", "2/3", "1/3", 0.25], ["O", "12i", 0.0099, 0.354, 0.6326]], "relaxed_in": "r²SCAN", "starting_structure": "a calculated one from the Alexandria database"}, "values": {"electronic_permittivity": 4.28, "refractive_index": 2.07, "principal_refractive_indices": [1.794, 2.192, 2.192], "birefringence": 0.398, "reflectance_below_the_gap": 0.121, "electronic_polarisability_Å3_per_formula_unit": 12.7, "electronic_permittivity_tensor": [[4.8, 0, 0], [0, 4.8, 0], [0, 0, 3.22]], "born_charges_e": [{"site": "Mg", "mean": 2.56, "tensor": [[2.41, 0.14, 0], [-0.14, 2.41, 0], [0, 0, 2.86]]}, {"site": "Pt", "mean": 2.76, "tensor": [[3.38, 0, 0], [0, 3.38, 0], [0, 0, 1.51]]}, {"site": "Te", "mean": 4.88, "tensor": [[5.87, 0, 0], [0, 5.87, 0], [0, 0, 2.91]]}, {"site": "O", "mean": -1.7, "tensor": [[-2.46, -0.53, 0.32], [-0.08, -1.42, -0.3], [0.34, -0.35, -1.21]]}]}, "ground_state": {"method": "r²SCAN", "program": "dft", "energy_above_hull_meV_per_atom": 0, "magnetic_order": "none"}, "run_times": {"this_property": ["HSE06 single point (18 atoms, 32 k-points): 15 s on 16 vCPUs (AMD EPYC).", "HSE06 DFPT permittivity and Born charges with their ground state (18 atoms, 32 k-points, further k-points of its own for the field's response): 56 s on 16 vCPUs (AMD EPYC).", "Together these used 19 vCPU-minutes."]}}